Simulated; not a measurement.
{"formula": "Pd2In3", "space_group": "P-3m1", "property": "relaxed structure and ground state", "method": {"name": "r²SCAN0", "program": "dft", "in_general": "The crystal is relaxed with density functional theory in a plane-wave PAW code, using r²SCAN0, a hybrid of r²SCAN with a quarter of exact exchange, with spin. DFT starts from a learned potential's guess (PET-MAD or PET-OMat) where that lies near the starting structure, and from the starting structure too where the guess goes far. A few collinear magnetic orders are tried wherever a moment survives, and the relaxation keeps the starting symmetry unless such an order lowers it. All this is at 0 K, for perfectly ordered crystals, without zero-point energy, spin–orbit coupling, a Hubbard U or long-range dispersion forces. Here r²SCAN relaxes each crystal first and searches its magnetic orders. r²SCAN0 then relaxes it again on a coarser k-mesh, and its energy is corrected to the usual mesh by the change that r²SCAN shows between the two. In HSE06, where we tested it, that leaves an error of about 2 meV per atom in an insulator, and up to 20 in a metal. Where both functionals give a crystal no moments and a gap of over 0.15 eV, and r²SCAN shows that the coarser mesh displaces its structure, that is corrected in the same way."}, "notes": ["r²SCAN0 began from r²SCAN's result, and ran on a coarser k-mesh. Its energy is corrected to the usual mesh by the change that r²SCAN shows between the two, which in a metal leaves it uncertain by 5 to 20 meV per atom."], "structure": {"cell": {"a": 4.537, "c": 5.51}, "sites": [["Pd", "2d", "1/3", "2/3", 0.1483], ["In", "1a", 0, 0, 0], ["In", "2d", "1/3", "2/3", 0.6463]], "relaxed_in": "r²SCAN0", "starting_structure": "a calculated one from the Materials Project", "before_relaxation": {"space_group": "P-3m1", "cell": {"a": 4.561, "c": 5.564}, "sites": [["Pd", "2d", "1/3", "2/3", 0.15], ["In", "1a", 0, 0, 0], ["In", "2d", "1/3", "2/3", 0.6449]]}}, "values": {"volume_Å3_per_atom": 19.65, "density_g_per_cm3": 9.42, "formation_energy_eV_per_atom": -0.723, "band_gap_eV": 0.0, "magnetic_order": "none"}, "notes_on_the_results": {"notes": ["Relaxed Pd₂In₃: space group P-3m1, 5 atoms in the primitive cell, 19.65 Å³ per atom, 9.42 g/cm³", "Neighbours: Pd has 8 In (4 at 2.74, 1 at 2.77 and 3 at 2.85 Å) and 3 Pd at 3.09 Å. In1 has 6 Pd at 2.74 Å and 6 In at 3.27 Å. In2 has 5 Pd (1 at 2.74, 1 at 2.77 and 3 at 2.85 Å) and 6 In (3 at 3.08 and 3 at 3.27 Å).", "Formation energy: −0.723 eV per atom, from fcc Pd (space group Fm-3m, ferromagnetic in the lowest state that our search found in r²SCAN0, unlike the real metal) and tetragonal In (space group I4/mmm).", "Magnetism: no moments. No lower state with moments came from a search in r²SCAN, or from a start with high spins in r²SCAN0.", "r²SCAN had relaxed the crystal to 19.96 Å³ per atom.", "Band gap (r²SCAN0): none, so it is a metal."]}, "run_times": {"this_calculation": ["r²SCAN single point, 7 runs (5 atoms): from 4 s (448 k-points, light settings) to 7 s (448 k-points, spin-polarised, light settings) on 4 vCPUs (AMD EPYC), summing to 40 s.", "r²SCAN relaxation (5 atoms, 448 k-points, 5 steps): 7 s on 4 vCPUs (AMD EPYC).", "r²SCAN relaxation (5 atoms, 972 k-points, 4 steps): 8 s on 16 vCPUs (AMD EPYC).", "r²SCAN0 single point, 3 runs (5 atoms, 144 k-points): from 26 s to 59 s (spin-polarised) on 16 vCPUs (AMD EPYC), summing to 2.3 min.", "r²SCAN0 relaxation (5 atoms, 144 k-points, 5 steps): 2.4 min on 16 vCPUs (AMD EPYC).", "Together these used 81 vCPU-minutes."]}}